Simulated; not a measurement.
{"material": "amorphous Ta₀.₈Ga₀.₂O₂.₃ on 4H-SiC", "family": "amorphous insulators on GaN and silicon carbide", "design": {"channel": "4H-SiC", "host": "Ta", "guest": "Ga", "share": 0.2, "nitrogen": 0}, "what": "one cell of amorphous Ta₀.₈Ga₀.₂O₂.₃", "formula": "Ga6Ta24O69", "method": "Quenched from the melt with the learned potential PET-MAD, which also gave the vibrations, and relaxed with its cell in r²SCAN (our DFT code). The gap with vibrations is from one snapshot, so its difference from the gap at rest is noisy. A gap is at Γ. It passes over one filled level for every 20 anions, and up to as many empty ones that are spread over fewer than ten atoms. The optical permittivity is from r²SCAN in VASP.", "check_against_measurements": {"summary": "Barriers for holes were compared with 18 photoemission values from three groups, mostly of simple oxides on GaN. A change of insulator within one group's values was 0.63 eV off, against 1.03 eV for predicting no change, but among the metal oxides alone it was hardly better than predicting no change. Barriers for electrons failed the same check (1.6 eV off, no better than no change), and oxynitrides, the interface's own dipole and the other properties are unchecked.", "properties": {"barrier for holes": {"bar": "missed, with an error in a change of 0.63 eV, where 0.5 was allowed and predicting no change gives 1.03", "least_change_taken_as_resolved": "0.65 eV"}}, "failed": {"barrier for electrons": "an error in a change of 1.63 eV, against a bar of 0.50 and 1.60 for predicting no change"}}, "known_limit": "Against 12 measured cases on GaN and SiC, ten of this method's conduction edges were within about 0.8 eV, as often high as low. MgO's was about 3 eV too low, and that of an oxide of Al and Ti 1.5 eV too high. So a change in the barrier for electrons between insulators was no better than predicting none.", "caveats": ["By our own rule, a cell is partly crystallised if its cations' strongest Bragg peak is over half a perfect crystal's. Glassy ones have 0.15 to 0.4 of it, and some lie between.", "The hybrid's gaps of these glasses can miss those of real films by about 2 eV either way. Silica's is 9.9 eV against a measured 8.9 (Afanas'ev and Stesmans, 2000), and MgO's barriers on GaN are 2.3 eV for holes and 0.1 for electrons, against a measured 1.2 and 2.8 (Supardan and colleagues, 2019)."], "quench_ps": 14.1, "partly_crystallised": false, "density_g_cm3": 6.118, "optical_permittivity_zz": 3.602, "gap_ev": {"r2scan": 3.879, "hse06": 4.953, "dielectric_dependent_pbe0": 5.978, "dielectric_dependent_pbe0_with_vibrations": 5.857}, "cations": {"Ga": {"anions_around": 4.167, "median_bond_angstrom": 1.841}, "Ta": {"anions_around": 5.583, "median_bond_angstrom": 1.949}}, "largest_force_left_ev_angstrom": 0.034, "structure_from_learned_potential": {"lattice_angstrom": [[11.666, 0.0, 0.0], [0.0, 11.666, 0.0], [0.0, 0.0, 11.666]], "sites_fractional": [["O", 0.3488, 0.2984, 0.3231], ["O", 0.2151, 0.4162, 0.4915], ["O", 0.1145, 0.9448, 0.3775], ["Ga", 0.4823, 0.9317, 0.3965], ["Ga", 0.9669, 0.6172, 0.4344], ["O", 0.7033, 0.6839, 0.9103], ["Ta", 0.9293, 0.2396, 0.381], ["Ta", 0.0809, 0.2608, 0.1165], ["O", 0.9326, 0.3137, 0.0916], ["O", 0.3447, 0.8667, 0.4327], ["Ta", 0.0344, 0.1235, 0.899], ["O", 0.9972, 0.9597, 0.8861], ["O", 0.5862, 0.2706, 0.4577], ["Ta", 0.3906, 0.2634, 0.1612], ["O", 0.8424, 0.2912, 0.5132], ["O", 0.8009, 0.2535, 0.288], ["O", 0.0092, 0.6057, 0.8069], ["O", 0.1901, 0.7618, 0.5867], ["O", 0.2394, 0.2967, 0.7092], ["O", 0.1057, 0.2618, 0.9531], ["Ta", 0.6647, 0.9524, 0.6477], ["Ta", 0.1475, 0.4045, 0.6361], ["O", 0.0596, 0.0826, 0.0616], ["O", 0.7281, 0.4778, 0.9227], ["O", 0.0423, 0.1575, 0.254], ["O", 0.0327, 0.5654, 0.5744], ["O", 0.3096, 0.5333, 0.2771], ["O", 0.4034, 0.411, 0.1157], ["Ta", 0.2932, 0.1412, 0.7132], ["O", 0.7421, 0.7327, 0.2718], ["Ta", 0.8321, 0.3388, 0.9508], ["O", 0.272, 0.0088, 0.6134], ["Ga", 0.6647, 0.3134, 0.3298], ["O", 0.8014, 0.3192, 0.779], ["Ga", 0.6501, 0.6402, 0.6602], ["Ta", 0.6842, 0.6028, 0.3567], ["Ta", 0.8524, 0.5921, 0.8647], ["O", 0.6487, 0.4595, 0.2954], ["O", 0.7077, 0.2949, 0.0524], ["Ta", 0.9482, 0.9408, 0.7151], ["O", 0.4331, 0.0781, 0.362], ["O", 0.0379, 0.3549, 0.3768], ["Ta", 0.7276, 0.894, 0.2484], ["Ta", 0.8544, 0.2275, 0.6626], ["Ta", 0.2104, 0.9009, 0.5104], ["Ta", 0.4393, 0.2166, 0.4323], ["O", 0.2046, 0.5381, 0.716], ["O", 0.048, 0.9472, 0.5807], ["O", 0.9349, 0.9339, 0.263], ["O", 0.8331, 0.5556, 0.3966], ["O", 0.5762, 0.8729, 0.9426], ["O", 0.0287, 0.8041, 0.7462], ["O", 0.7155, 0.0586, 0.1908], ["O", 0.2504, 0.2057, 0.1256], ["O", 0.9615, 0.1096, 0.7279], ["O", 0.189, 0.7812, 0.9307], ["Ta", 0.7333, 0.8405, 0.9354], ["Ga", 0.0352, 0.814, 0.9416], ["O", 0.5544, 0.2401, 0.2303], ["O", 0.4722, 0.149, 0.0571], ["Ta", 0.6383, 0.1619, 0.1026], ["O", 0.6301, 0.6258, 0.5034], ["O", 0.5708, 0.8911, 0.2751], ["O", 0.2403, 0.9569, 0.1863], ["O", 0.6497, 0.7976, 0.675], ["O", 0.3802, 0.2003, 0.5763], ["O", 0.6452, 0.0808, 0.9596], ["O", 0.3667, 0.9405, 0.9787], ["O", 0.8371, 0.918, 0.5957], ["O", 0.742, 0.1141, 0.6511], ["O", 0.5023, 0.5841, 0.0217], ["O", 0.7981, 0.5989, 0.7166], ["O", 0.4008, 0.1299, 0.8268], ["O", 0.1442, 0.3944, 0.1841], ["O", 0.3352, 0.7227, 0.1251], ["O", 0.5497, 0.5669, 0.7518], ["O", 0.0892, 0.5867, 0.3416], ["Ta", 0.4232, 0.5854, 0.1618], ["Ta", 0.9349, 0.9288, 0.4406], ["O", 0.7726, 0.8756, 0.0839], ["O", 0.7939, 0.9223, 0.8064], ["O", 0.8863, 0.1828, 0.921], ["O", 0.9588, 0.7714, 0.4506], ["Ta", 0.1769, 0.4585, 0.3311], ["O", 0.9341, 0.4605, 0.9306], ["Ta", 0.0989, 0.6579, 0.6868], ["Ta", 0.0789, 0.9899, 0.2069], ["O", 0.9479, 0.0988, 0.4559], ["Ga", 0.5907, 0.5628, 0.8982], ["O", 0.1687, 0.0954, 0.8021], ["O", 0.0124, 0.3258, 0.6559], ["O", 0.5716, 0.9632, 0.522], ["O", 0.0817, 0.8603, 0.095], ["Ta", 0.5003, 0.0204, 0.9123], ["O", 0.5545, 0.9968, 0.7607], ["O", 0.7746, 0.9372, 0.3961], ["O", 0.5296, 0.6352, 0.2614], ["Ta", 0.2615, 0.849, 0.0601], ["O", 0.8961, 0.7408, 0.9401]]}, "structure_after_r2scan": {"lattice_angstrom": [[11.573, -0.113, -0.201], [-0.113, 12.01, 0.459], [-0.201, 0.459, 11.474]], "sites_fractional": [["O", 0.4092, 0.2959, 0.3719], ["O", 0.1958, 0.4534, 0.5024], ["O", 0.1171, 0.953, 0.3754], ["Ga", 0.4688, 0.9571, 0.3726], ["Ga", 0.9648, 0.6228, 0.4566], ["O", 0.7043, 0.6702, 0.9397], ["Ta", 0.9545, 0.2229, 0.3787], ["Ta", 0.0732, 0.2557, 0.1101], ["O", 0.9192, 0.2792, 0.0559], ["O", 0.3463, 0.8938, 0.4465], ["Ta", 0.0527, 0.1285, 0.8855], ["O", 0.9898, 0.9709, 0.8829], ["O", 0.6433, 0.2616, 0.4624], ["Ta", 0.3942, 0.2506, 0.2082], ["O", 0.8879, 0.2762, 0.5163], ["O", 0.8412, 0.2873, 0.2812], ["O", 0.0069, 0.6224, 0.8279], ["O", 0.2005, 0.783, 0.6175], ["O", 0.2594, 0.3031, 0.6986], ["O", 0.1188, 0.2612, 0.9491], ["Ta", 0.6679, 0.9607, 0.6255], ["Ta", 0.1564, 0.4234, 0.6566], ["O", 0.0688, 0.0812, 0.0532], ["O", 0.7169, 0.4746, 0.9144], ["O", 0.0346, 0.1442, 0.2432], ["O", 0.0423, 0.5859, 0.6005], ["O", 0.2739, 0.5174, 0.2671], ["O", 0.4081, 0.3988, 0.1505], ["Ta", 0.3091, 0.1535, 0.7074], ["O", 0.712, 0.7298, 0.2572], ["Ta", 0.8193, 0.3348, 0.9192], ["O", 0.2635, 0.0372, 0.6053], ["Ga", 0.6984, 0.3241, 0.3233], ["O", 0.7763, 0.3308, 0.75], ["Ga", 0.6312, 0.6556, 0.6511], ["Ta", 0.6718, 0.6054, 0.3647], ["Ta", 0.8429, 0.5966, 0.8705], ["O", 0.6834, 0.4697, 0.3014], ["O", 0.6918, 0.2647, 0.0029], ["Ta", 0.9465, 0.9504, 0.7087], ["O", 0.4338, 0.1034, 0.3291], ["O", 0.098, 0.2965, 0.3998], ["Ta", 0.7074, 0.8899, 0.2393], ["Ta", 0.8639, 0.2288, 0.6743], ["Ta", 0.2094, 0.9166, 0.5212], ["Ta", 0.5018, 0.19, 0.4583], ["O", 0.2096, 0.5451, 0.7487], ["O", 0.0455, 0.9494, 0.5738], ["O", 0.9362, 0.9243, 0.2541], ["O", 0.8147, 0.5952, 0.4448], ["O", 0.5764, 0.8417, 0.9093], ["O", 0.0246, 0.8169, 0.7537], ["O", 0.707, 0.056, 0.198], ["O", 0.2414, 0.2241, 0.1725], ["O", 0.988, 0.1095, 0.706], ["O", 0.1814, 0.7791, 0.9291], ["Ta", 0.7377, 0.8285, 0.9333], ["Ga", 0.0299, 0.8218, 0.9347], ["O", 0.5912, 0.2554, 0.2282], ["O", 0.4562, 0.1612, 0.0914], ["Ta", 0.6205, 0.1599, 0.1047], ["O", 0.5957, 0.6192, 0.5029], ["O", 0.5491, 0.892, 0.2656], ["O", 0.2427, 0.9403, 0.1858], ["O", 0.632, 0.8126, 0.6258], ["O", 0.4359, 0.1912, 0.6018], ["O", 0.6067, 0.052, 0.9787], ["O", 0.3695, 0.9203, 0.9768], ["O", 0.8362, 0.9182, 0.5857], ["O", 0.7598, 0.1097, 0.6537], ["O", 0.4837, 0.5745, 0.0229], ["O", 0.7839, 0.6268, 0.7225], ["O", 0.4114, 0.1151, 0.8289], ["O", 0.0885, 0.3887, 0.1866], ["O", 0.3225, 0.7068, 0.1297], ["O", 0.5344, 0.5977, 0.7585], ["O", 0.0375, 0.5547, 0.3443], ["Ta", 0.4068, 0.5628, 0.1643], ["Ta", 0.9333, 0.9176, 0.4311], ["O", 0.7594, 0.8846, 0.0763], ["O", 0.7858, 0.9131, 0.7929], ["O", 0.9053, 0.2052, 0.8567], ["O", 0.9846, 0.7717, 0.4538], ["Ta", 0.1459, 0.4481, 0.3342], ["O", 0.9225, 0.4565, 0.9141], ["Ta", 0.11, 0.6692, 0.7157], ["Ta", 0.0817, 0.9818, 0.1994], ["O", 0.9191, 0.0784, 0.4308], ["Ga", 0.5814, 0.5664, 0.9057], ["O", 0.1874, 0.0996, 0.8097], ["O", 0.0223, 0.3464, 0.6848], ["O", 0.5713, 0.0223, 0.4922], ["O", 0.0792, 0.8578, 0.0909], ["Ta", 0.4986, 0.9835, 0.8908], ["O", 0.5589, 0.9917, 0.7356], ["O", 0.7685, 0.9004, 0.3893], ["O", 0.5102, 0.6043, 0.2722], ["Ta", 0.257, 0.8359, 0.0638], ["O", 0.8909, 0.7442, 0.945]]}, "run_times": ["r²SCAN and HSE06 on the channel's crystal in our DFT code (8 atoms): 8 s on 16 vCPUs (Intel Xeon).", "melt, quench and vibrations of the glass with PET-MAD, 6 runs (99 atoms): 1,839 to 2,091 s each on 4 vCPUs (AMD EPYC).", "r²SCAN relaxation of the glass in our DFT code, 6 runs (99 atoms): 209 to 669 s each on 16 vCPUs (AMD EPYC, Intel Xeon).", "levels of the glass in our DFT code, once with HSE06 and twice with dielectric-dependent PBE0, 6 runs (99 atoms): 285 to 848 s each on 16 vCPUs (AMD EPYC).", "melt and quench of the insulator on the channel with PET-MAD, 10 runs (279 atoms): 1,300 to 1,886 s each on 16 vCPUs (AMD EPYC).", "r²SCAN relaxation of the stack in our DFT code, 10 runs (375 atoms): 225 to 409 s each on 16 vCPUs (AMD EPYC)."]}